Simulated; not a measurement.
{"formula": "AgBiGe2S6", "space_group": "C2/c", "property": "band gap under pressure", "method": {"name": "r²SCAN, from cells of slightly less and more volume with the shape and atoms relaxed, at 0 K", "program": "dft", "known_error": "In our tests of r²SCAN on nine mostly stiff crystals without moments, the gap's dE/d ln V was on average 1.0 eV from the measured one and its dE/dP 7 meV per GPa, though a soft crystal's error per GPa can be many times that."}, "notes": ["The slopes leave out spin–orbit coupling, which can change them.", "The remaining notes are on the crystal's structure and ground state.", "r²SCAN puts Cu's and Ag's filled d levels too high, so such a compound's gap is typically 0.6 to 1.1 eV too narrow, and can close.", "With spin–orbit coupling a gap in r²SCAN is usually too narrow, so it needn't be nearer the real one than the gap without."], "caution": "Some of these results are doubtful; see the notes after them.", "structure": {"cell": {"a": 12.737, "b": 11.858, "c": 6.529, "beta": 106.1}, "sites": [["Ag", "4e", 0, 0.1981, 0.25], ["Bi", "4e", 0, 0.6232, 0.25], ["Ge", "8f", 0.2024, 0.0771, 0.7621], ["S", "8f", 0.1178, 0.4195, 0.1737], ["S", "8f", 0.135, 0.0698, 0.046], ["S", "8f", 0.1361, 0.2366, 0.6006]], "relaxed_in": "r²SCAN", "starting_structure": "a calculated one from the Alexandria database"}, "values": {"gap_slope_with_pressure_meV_per_GPa": -39.3, "gap_slope_with_log_volume_eV": 1.75, "least_direct_gap_slope_with_log_volume_eV": 0.46, "hydrostatic_bulk_modulus_GPa": 44.5}, "ground_state": {"method": "r²SCAN", "program": "dft", "energy_above_hull_meV_per_atom": 53, "band_gap_eV": 1.38, "band_gap_with_spin_orbit_eV": 1.15, "magnetic_order": "none"}, "notes_on_the_results": {"notes": ["With 2% less and more volume (steps of 0.02 in ln V), and the shape and atoms relaxed, the pressure changes by +0.95 and −0.83 GPa, which is a bulk modulus of 44.5 GPa. Each 1% of volume changes a by 0.29%, b by 0.46% and c by 0.34%, and the angles too.", "The r²SCAN gap changes by −37 meV when squeezed and by +33 meV when stretched, so dE/d ln V is 1.75 eV and dE/dP is −39.3 meV per GPa.", "The least direct gap changes by −11 meV when squeezed and by +7 meV when stretched, so its dE/d ln V is 0.46 eV and its dE/dP is −10.4 meV per GPa.", "A slope of under 1 eV in the volume is within the method's error, so even its sign is unsure."]}, "run_times": {"this_property": ["r²SCAN relaxation in a fixed cell, 9 runs (20 atoms, 90 k-points): from 12 s (2 steps) to 83 s (7 steps) on 16 vCPUs, summing to 6.5 min.", "r²SCAN single point with band energies, 3 runs (20 atoms, 24 k-points): from 13 s to 24 s (both of those: bands at 52 k-points) on 16 vCPUs (Intel Xeon), summing to 58 s.", "Together these used 2.0 vCPU-hours."]}}